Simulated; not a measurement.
{"series": "Ru(CH3CH(CH2)CH3)F4* (CH3CH(CH2)CH3 is isobutyl, C4H9), on the clean faces of conductors", "what_changes": "the face", "about": "These values are gathered from the members' own records, and the series may have further members that aren't given here. A pair of members is compared in the methods that have both. The methods disagree on it if two put it in opposite orders, each by more than any stated margin, and it's otherwise too close to tell if one is within that margin. Signs are counted likewise. A percentage is null where the mean size is within the margin. Agreement between methods doesn't show that they're right.", "quantities": [{"quantity": "the energy of Ru(solid) + 4 CH4(g) + 4 HF(g) → Ru(CH3CH(CH2)CH3)F4* + 5.5 H2(g), in eV", "methods_and_checks": ["Plane-wave PAW DFT. rev-vdW-DF2 made the structures and vibrations, from starts that learned potentials proposed, and r²SCAN+rVV10, optB88-vdW and RPBE are single points on those structures. optB88-vdW is close kin to rev-vdW-DF2, so their agreement shows little, and RPBE has no dispersion, so it binds large fragments too weakly. A star marks what is adsorbed. Each fragment is alone in its cell on a clean face, where a film that grows is crowded and rough. Energies are electronic, with no zero-point energy unless they say so. Against 9 binding energies of H, O and small molecules on Ru, Rh and Ir, derived from measurements, the mean absolute error was 0.33 eV (29% of the mean size) in rev-vdW-DF2, 0.49 (43%) in r²SCAN+rVV10, 0.33 (29%) in optB88-vdW and 0.29 (25%) in RPBE. In rev-vdW-DF2, all of them were too strong. RPBE's error is mostly that of NH₃ and two alkanes, which it binds too weakly or not at all. In rev-vdW-DF2, 7 differences between them of over 0.2 eV (0.61 on average) were 25% off, and 100% had the right sign. So rev-vdW-DF2 missed our pass mark (0.2 eV and 25%, with differences under 50% off and 85% right in sign). Trends between faces are barely tested. No measured case had a halogen, a precursor or a large ligand, or was on Mo or a compound. In all 26 whole reactions that were checked against tabulated enthalpies (of metal halides, carbonyls and RuO₄), all four methods put the way from the gaseous precursor to the film too far uphill, by a mean 1.6 to 1.9 eV a molecule (47% to 57% of the mean size). Their spread doesn't show this error, and how it's shared among the steps is unknown."], "members": [{"member": "RuAl(100)", "rev-vdW-DF2": -2.18, "r²SCAN+rVV10": -2.5, "optB88-vdW": -2.85, "RPBE": -0.48}, {"member": "RuAl(110)", "note": "In DFT 1 of its 5 starts didn't stay whole, and the lowest of those became Ru(CH3CH(CH2)CH3)F3* + F*, so this minimum may be a high and short-lived one, whose energy is no guide to how strongly the face binds it.", "rev-vdW-DF2": 1.19, "r²SCAN+rVV10": 0.95, "optB88-vdW": 0.55, "RPBE": 3.39}], "agreement": {"margin": 0.05, "all methods but RPBE": {"on_each_member's_sign": {"agree": 2, "disagree": 0}, "on_each_pair's_order": {"agree": 1, "disagree": 0}}, "all methods": {"on_each_member's_sign": {"agree": 2, "disagree": 0}, "on_each_pair's_order": {"agree": 1, "disagree": 0}}, "r²SCAN+rVV10 against rev-vdW-DF2": {"on_each_member's_sign": {"agree": 2, "disagree": 0}, "on_each_pair's_order": {"agree": 1, "disagree": 0}, "mean_difference": -0.28, "mean_absolute_difference_as_percent_of_the_mean_size": 16.6, "mean_absolute_difference_in_changes_between_members_as_percent_of_their_mean_size": 2.4}, "optB88-vdW against rev-vdW-DF2": {"on_each_member's_sign": {"agree": 2, "disagree": 0}, "on_each_pair's_order": {"agree": 1, "disagree": 0}, "mean_difference": -0.655, "mean_absolute_difference_as_percent_of_the_mean_size": 38.9, "mean_absolute_difference_in_changes_between_members_as_percent_of_their_mean_size": 0.9}, "RPBE against rev-vdW-DF2": {"on_each_member's_sign": {"agree": 2, "disagree": 0}, "on_each_pair's_order": {"agree": 1, "disagree": 0}, "mean_difference": 1.95, "mean_absolute_difference_as_percent_of_the_mean_size": 115.7, "mean_absolute_difference_in_changes_between_members_as_percent_of_their_mean_size": 14.8}}}]}